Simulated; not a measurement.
{"formula": "Rb2TcCl4F2", "space_group": "C2/m", "property": "band gap", "method": {"name": "HSE06, without phonons or spin–orbit coupling", "program": "dft", "known_error": "In our one test on a magnet of a 4d or 5d metal HSE06's gap was about 2 eV wider than the measured one, and in 44 magnetic insulators of 3d metals it missed by 0.7 eV on average."}, "notes": ["Whether the gap is direct is judged in the zone of the magnetic cell, which is twice as large as the crystal's primitive cell and folds its bands.", "Excitations within a partly filled d shell can absorb light far below this gap.", "The remaining notes are on the crystal's structure and ground state.", "r²SCAN+rVV10 can choose the wrong magnetic order, or give one to a crystal that really has none."], "structure": {"cell": {"a": 11.186, "b": 6.862, "c": 5.602, "beta": 101.32}, "sites": [["Rb", "4i", 0.3306, 0, 0.6742], ["Tc", "2a", 0, 0, 0], ["Cl", "8j", 0.0947, 0.2448, 0.8056], ["F", "4i", 0.1399, 0, 0.2668]], "relaxed_in": "r²SCAN+rVV10", "starting_structure": "a calculated one from the Alexandria database"}, "values": {"band_gap_eV": 3.22, "gap_type": "direct", "least_direct_gap_eV": 3.22}, "ground_state": {"method": "r²SCAN+rVV10", "program": "dft", "energy_above_hull_meV_per_atom": 45, "band_gap_eV": 1.94, "magnetic_order": "antiferromagnetic"}, "run_times": {"this_property": ["HSE06 single point with band energies (18 atoms, 18 k-points, bands at 8 k-points, spin-polarised): 66 s on 16 vCPUs (Intel Xeon)."]}}